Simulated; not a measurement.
{"formula": "TbCu(SO4)(OH)3", "space_group": "Pnma", "property": "Bader charges", "method": {"name": "r²SCAN+U (U = 3 eV on Cu), with Bader's analysis of the density", "program": "our DFT code", "known_error": "In our tests on ten compounds of lanthanides with 4f in the core, our DFT code's charge on the lanthanide was 0.03 to 0.08 e higher than VASP's, and no other element's differed by more."}, "notes": ["Sites are numbered by element in the order of the structure's list, and are given only where an element's atoms differ by 0.05 e or more.", "A Bader charge is not an oxidation state: in a salt it's usually smaller, and in an alloy it also counts how the atoms share the space.", "Our own script averages the atoms' charges, and gives any maximum of the density on a bond between two like atoms of a non-metal or metalloid to those atoms.", "The remaining notes are on the crystal's structure and ground state.", "Tb is calculated as trivalent, with its 4f electrons held in the core, so their moment and levels are left out. Its PAW file is pslibrary's, regenerated with an added f projector that was set by agreement with VASP.", "Tb's filled 4f level can really lie above the anions' bands, and narrow the gap greatly.", "In our tests on ten oxides and oxychlorides of divalent Cu, the gap in r²SCAN with a U missed measured ones by 0.4 eV on average, and was from 1.0 too narrow to 0.4 too wide.", "r²SCAN+U can choose the wrong magnetic order, or give one to a crystal that really has none."], "caution": "The crystal's structure or ground state is in some doubt; see the notes after the results.", "structure": {"cell": {"a": 14.048, "b": 6.181, "c": 6.34}, "sites": [["Tb", "4c", 0.0808, 0.25, 0.4357], ["Cu", "4a", 0, 0, 0], ["H", "4c", 0.1334, 0.25, -0.0396], ["H", "8d", 0.1015, 0.5711, 0.7182], ["S", "4c", 0.3072, 0.25, 0.7319], ["O", "4c", 0.0807, 0.25, 0.0602], ["O", "4c", 0.2029, 0.25, 0.696], ["O", "4c", 0.3599, 0.25, 0.5313], ["O", "8d", 0.0383, 0.5115, 0.6997], ["O", "8d", 0.169, 0.5558, 0.3578]], "relaxed_in": "r²SCAN+U (U = 3 eV on Cu)", "starting_structure": "a measured one from the Crystallography Open Database"}, "values": {"mean_charges_e": {"Tb": 2.34, "Cu": 1.26, "H": 0.6, "S": 4.11, "O": -1.36}, "charges_of_unlike_sites_e": {"O1": -1.23, "O2": -1.44, "O3": -1.43, "O4": -1.26, "O5": -1.44}, "mean_basin_volumes_Å3": {"Tb": 13.5, "Cu": 9.5, "H": 2.5, "S": 3.5, "O": 14.5}}, "ground_state": {"method": "r²SCAN+U", "program": "our DFT code", "energy_above_hull_meV_per_atom": 0, "magnetic_order_without_4f_moments": "ferromagnetic", "kind_of_order_is_decided_in_this_method": false}, "notes_on_the_results": {"notes": ["The remaining notes are on the crystal's structure and ground state.", "The magnetic order is undecided, since the lowest states are too close to rank with confidence."]}, "run_times": {"this_property": ["Our DFT code, r²SCAN+U single point with Bader charges, stopped by an error (52 atoms, 72 k-points, spin-polarised): 2.8 min on 16 vCPUs (AMD EPYC).", "Our DFT code, r²SCAN+U single point with Bader charges (52 atoms, 72 k-points, spin-polarised): 6.6 min on 16 vCPUs (AMD EPYC).", "Together these used 2.5 vCPU-hours."]}}